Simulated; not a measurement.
{"formula": "YSnF7", "space_group": "P2_1", "property": "spin–orbit splittings at the band edges", "method": {"name": "r²SCAN with spin–orbit coupling", "program": "dft", "known_error": "In our tests on 11 semiconductors with no atom heavier than tellurium, r²SCAN's split-off energies were typically 5% under the measured ones (in Carrier and Wei, arXiv:cond-mat/0403409), while its gaps are usually too narrow, and its spin splittings have had only one test against measurement (Sakano et al., arXiv:1205.3005)."}, "notes": ["The bands, and so the gap, were made self-consistent with spin–orbit coupling, with no atom moved.", "Coordinates of k are in the reciprocal axes of the conventional cell.", "The remaining notes are on the crystal's structure and ground state.", "A real form can lie above another if it is made at high pressure or temperature. DFT can also misrank two forms, as r²SCAN puts rutile above anatase, and hcp Co above bcc.", "The gap of a halide in r²SCAN is typically 25 to 35% too narrow, by our tests."], "caution": "The crystal's structure or ground state is in some doubt; see the notes after the results.", "structure": {"cell": {"a": 5.962, "b": 5.681, "c": 8.134, "beta": 102.74}, "sites": [["Y", "2a", 0.1563, 0, 0.1884], ["Sn", "2a", 0.3123, -0.0084, 0.7258], ["F", "2a", 0.0553, 0.2149, 0.706], ["F", "2a", 0.0384, 0.2972, 0.0192], ["F", "2a", 0.1074, 0.7143, 0.708], ["F", "2a", 0.2666, 0.9982, 0.4797], ["F", "2a", 0.3691, 0.991, 0.973], ["F", "2a", 0.4546, 0.7439, 0.2591], ["F", "2a", 0.4339, 0.2673, 0.2674]], "relaxed_in": "r²SCAN", "starting_structure": "a measured one from the Crystallography Open Database"}, "values": {"r²SCAN_gap_without_the_coupling_eV": 6.06, "r²SCAN_gap_with_the_coupling_eV": 6.06, "valence_top_at": "near k = (0.17, 0, 0.08)", "conduction_bottom_at": "Γ", "valence_spin_splitting_meV": 1, "conduction_spin_splitting_meV": 0, "conduction_spin_splitting_coefficient_α_eV_Å": "under 0.05"}, "ground_state": {"method": "r²SCAN", "program": "dft", "energy_above_hull_meV_per_atom": 8, "magnetic_order": "none"}, "notes_on_the_results": {"notes": ["Without the coupling, neither edge is a threefold level that lies clear of the other bands, so no split-off energy is given.", "Spins at the valence edge: the band's two branches lie within 1 meV of each other. The edge is a valley away from the k-points at which time reversal makes them meet, so it has no linear coefficient.", "Spins at the conduction edge: the band's two branches lie within 1 meV of each other. Near Γ they have no splitting that is linear in k, or one with a coefficient under 0.05 eV Å.", "The remaining notes are on the crystal's structure and ground state.", "The crystal lies 8 meV per atom above another structure of this formula, one from the Materials Project in space group P2_1/c."]}, "run_times": {"this_property": ["r²SCAN+SOC single point with band energies (18 atoms, 36 k-points, with a search for the band edges over many further k-points): 57 s on 16 vCPUs (AMD EPYC)."]}}